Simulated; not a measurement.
{"formula": "La3As2O7Br", "space_group": "P4_2/mnm", "property": "orbital make-up of the electronic states", "method": {"name": "r²SCAN, with Löwdin's projections of the states", "program": "our DFT code", "known_error": "In our tests on 61 crystals, our DFT code and VASP agreed within 0.05 eV on a centre and 1 point on a share nine times in ten, but another choice of orbitals often changes a share by 10 to 60% of itself, and typically moves a centre by 0.1 eV, or by 0.3 for an early metal's d and 0.7 for a metal's p."}, "notes": ["Our DFT code projects the states on free atoms' orbitals, made orthogonal by Löwdin's method, and our own script averages over energy, so counts and shares are approximate.", "A shell's centre is the mean energy of the middle 80% of its filled states, over all its element's atoms, and its marks are the means around their 10% and 90% points. Its count includes its share of the bonds, so a formally empty shell has one too.", "What a shell has below the lowest energy that is counted, as in the 2s bands of N, O and F, is left out, so its count can be short.", "Energies are from the valence-band top, and states are counted down to −12 eV, or −17 for As 4s. A shell may have gaps between its marks, so its centre is a mean and needn't be a level. Weight in a distant band can pull a mark far out, and the centre too.", "The shares of the highest filled and the lowest empty state are means over any states that are degenerate with them. Those within 0.3 eV can differ, since a flatter band nearby can outweigh that state.", "The rest of the states lies in shells that aren't named, such as most elements' outer s, or in no orbital, as between the atoms. Most metals' empty p shells aren't projected on, so their neighbours' counts and shares take in part of that weight.", "The d shell of La is wide enough to take in part of the neighbours' states, so its weight in the filled states can be too high.", "The f shell of La is empty in the free atom, so its count is mixed in from other states, and its weight in the filled states depends much on the projection.", "r²SCAN puts the empty f levels of La too low, so their share of the lowest empty states can be too high.", "These states are calculated without spin–orbit coupling, which would split Br 4p.", "The remaining notes are on the crystal's structure and ground state.", "The gap in r²SCAN is typically 20 to 30% too narrow, by our tests."], "values": {"filled_shells": {"La 5d": {"electrons_per_atom": 1.1, "centre_eV": -3.33, "lower_mark_eV": -5.2, "upper_mark_eV": -1.9}, "La 4f": {"electrons_per_atom": 0.2, "centre_eV": -2.46, "lower_mark_eV": -4.4, "upper_mark_eV": -1.5}, "As 4s": {"electrons_per_atom": 1.3, "centre_eV": -7.12, "lower_mark_eV": -9.7, "upper_mark_eV": -0.6}, "As 4p": {"electrons_per_atom": 1.8, "centre_eV": -3.86, "lower_mark_eV": -5.3, "upper_mark_eV": -0.7}, "O 2p": {"electrons_per_atom": 4.8, "centre_eV": -2.97, "lower_mark_eV": -5.5, "upper_mark_eV": -1.4}, "Br 4p": {"electrons_per_atom": 5.4, "centre_eV": -2.49, "lower_mark_eV": -3.4, "upper_mark_eV": -1.7}}, "shares_within_0.3_eV_of_the_valence_band_top_percent": {"O 2p": 53, "As 4p": 22, "As 4s": 19, "La 5d": 2, "La 4f": 1, "the rest": 2}, "shares_within_0.3_eV_of_the_conduction_band_bottom_percent": {"As 4p": 33, "La 5d": 25, "La 4f": 19, "O 2p": 7, "Br 4p": 1, "the rest": 15}, "shares_of_the_highest_filled_state_percent": {"O 2p": 52, "As 4p": 24, "As 4s": 20, "La 5d": 2, "La 4f": 1, "the rest": 2}, "shares_of_the_lowest_empty_state_percent": {"As 4p": 39, "La 5d": 27, "La 4f": 9, "O 2p": 8, "Br 4p": 1, "the rest": 15}}, "structure": {"cell": {"a": 13.087, "c": 5.601}, "sites": [["La", "4f", 0.239, 0.239, 0], ["La", "8i", 0.0459, 0.6375, 0], ["As", "8i", 0.2867, 0.5288, 0], ["O", "4d", 0, 0.5, 0.25], ["O", "8i", 0.207, 0.4205, 0], ["O", "16k", 0.0931, 0.2806, 0.2645], ["Br", "4g", 0.1467, 0.8533, 0]], "relaxed_in": "r²SCAN", "starting_structure": "a calculated one from the Materials Project"}, "ground_state": {"method": "r²SCAN", "program": "our DFT code", "energy_above_hull_meV_per_atom": 0, "magnetic_order": "none"}, "run_times": {"this_property": ["Our DFT code, r²SCAN single point with density of states (52 atoms, 45 k-points, 250-point k-mesh for the density of states): 3.0 min on 16 vCPUs (AMD EPYC)."]}}